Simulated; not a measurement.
{"formula": "CuInZrSe3", "space_group": "Cmcm", "property": "point defect", "of": {"defect": "Cu vacancy"}, "method": {"name": "r²SCAN supercell at one k-point, searched from several starting structures in PBEsol, corrected for its size, and set against HSE06's band edges", "program": "VASP 6.6.1, with our DFT code for the band edges and the permittivity, and pydefect 0.10.1 for the correction"}, "notes": ["The remaining notes are on the crystal's structure and ground state.", "r²SCAN puts Cu's and Ag's filled d levels too high, so such a compound's gap is typically 0.6 to 1.1 eV too narrow, and can close."], "caution": "Some of these results are doubtful; see the notes after them.", "values": {"host_band_gap_eV": 0.79, "stable_charges": [0, -1], "transition_levels": [{"charges": "0/-1", "above_valence_band_eV": 0.0, "below_conduction_band_eV": 0.79, "kind": "shallow acceptor"}], "formation_energy_with_fermi_level_at_valence_band_top_eV": {"0": 0.68, "-1": 0.68}, "formation_energy_with_fermi_level_in_mid_gap_eV": 0.28, "growth_for_these_energies": {"favours_the_defect": "most", "chemical_potentials_from_elements_at_0_K_eV": {"Cu": 0.0}, "in_equilibrium_with": ["the phases into which the crystal would decompose, in its place", "elemental Cu"]}}, "structure": {"cell": {"a": 3.845, "b": 14.425, "c": 10.137}, "sites": [["Cu", "4c", 0, 0.4647, 0.25], ["In", "4c", 0, 0.749, 0.25], ["Zr", "4a", 0, 0, 0], ["Se", "4c", 0, 0.0691, 0.25], ["Se", "8f", 0, 0.3716, 0.0532]], "relaxed_in": "r²SCAN", "starting_structure": "a calculated one from the Alexandria database"}, "ground_state": {"method": "r²SCAN", "program": "our DFT code", "energy_above_hull_meV_per_atom": 51, "magnetic_order": "none"}, "notes_on_the_results": {"notes": ["Charges from +1 to −1 were calculated, in a supercell of 60 atoms whose images lie 10.1 Å apart. There, at one mean-value k-point, away from Γ, VASP relaxed six defect structures with PBEsol, and then, with r²SCAN, the best at each charge that the defect held. A relaxation stops, often at its first step in the second functional, once it is predicted to gain under 4 meV more in the first or 8 meV in the second, and that gain is counted. One that runs out of steps may have up to 50 meV left. The size correction (after Kumagai and Oba) uses a static permittivity of 40 to 75 by axis, from our DFT code's perturbation theory with r²SCAN. That functional gives this crystal a direct gap of only 0.44 eV, so the permittivity is a rough one, from a coarse k-mesh that avoids the points of high symmetry.", "Aligned by the mean electrostatic potential, HSE06's valence-band top lies 0.23 eV below r²SCAN's, and its conduction-band bottom 0.11 eV above r²SCAN's, whose gap is 0.44 eV with the supercell's settings. Unless it is said below, a deep level stays put while those edges move, so its depth changes by that edge's shift.", "The level (0/−1) is shallow: no deeper state of its hole was found by a search that began in PBEsol, and a hydrogen-like model with a calculated band mass of 0.28 free-electron masses binds it by under 0.01 eV.", "At a charge of −1, its 4 nearest Se (at first 2.40 to 2.44 Å away) move about 0.05 Å inwards.", "These energies put the crystal 51 meV per atom above its competing phases of other formulas, so it is taken as level with them, which narrows the chemical potentials' range or fixes them.", "With the Fermi level less than 0.11 eV below the conduction-band bottom its energy is below zero, so it would form until it had pushed the Fermi level back. No growth is in equilibrium with so unstable a crystal. Its own atoms' chemical potentials are on average 0.05 eV higher than those that are used, and one element's may be many times that, which would shift the formation energies, but not the levels."], "on_the_method": {"known_error": "This sort of defect wasn't checked systematically, but donors' levels deeper than 0.1 eV were 0.4 eV from measured ones on average, and anion vacancies' 0.6 eV; formation energies were 0.5 eV off for Schottky and Frenkel pairs, nearly all in halides, and a like calculation of neutral oxygen vacancies was 0.8 eV off."}}, "run_times": {"this_property": ["Our DFT code, r²SCAN single point, 2 runs (12 atoms): 12 s (48 k-points) and 21 s (144 k-points) on 4 vCPUs (AMD EPYC).", "Our DFT code, HSE06 single point with band energies (12 atoms, 81 k-points, bands at 4 k-points): 4.2 min on 16 vCPUs (AMD EPYC).", "Our DFT code, HSE06 single point (12 atoms, 81 k-points): 1.8 min on 16 vCPUs (AMD EPYC).", "Our DFT code, r²SCAN single point with band energies (12 atoms, 80 k-points, bands at 4 k-points): 17 s on 4 vCPUs (AMD EPYC).", "Our DFT code, r²SCAN DFPT permittivity and Born charges with their ground state (12 atoms, 48 k-points): 4.4 min on 16 vCPUs (AMD EPYC).", "Our DFT code, r²SCAN DFPT Γ-point phonons with their ground state (12 atoms, 48 k-points): 22 min on 16 vCPUs (AMD EPYC).", "pydefect, finite-size charge corrections, 5 runs: 2 to 3 s each on 4 vCPUs (AMD EPYC), summing to 11 s.", "Its runs, timed or not, include those on the perfect crystal, and any on an element, but not those behind its hull of competing phases."]}}